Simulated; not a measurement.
{"formula": "Zr3SiO8", "space_group": "I-42m", "property": "shifts of the vibrations at Γ with pressure", "method": {"name": "harmonic modes at Γ, from force constants by perturbation theory in r²SCAN, in cells with 2% less and more volume, with the shape and atoms relaxed", "program": "The DFT code, with our own scripts for the modes and their slopes", "known_error": "In our tests on 14 insulators without moments, half of 62 measured slopes, all under 10 cm⁻¹ per GPa, were met within 0.4, and nine in ten within 1.1."}, "notes": ["A Grüneisen parameter is −d ln ν/d ln V, and a slope is that times the frequency over the bulk modulus, both at zero pressure and 0 K.", "In our tests, two codes' Grüneisen parameters differed by up to 0.15 for lines above 170 cm⁻¹, and mostly by up to 0.4 for those from 90 to 150, and none under 90 was compared. For a line near 90 cm⁻¹ that pressure softens fast, they were −5.9 and −4.4.", "Polar modes are taken at their transverse frequencies.", "The remaining notes are on the crystal's structure and ground state.", "The gap in r²SCAN is typically 20 to 30% too narrow, by our tests."], "structure": {"cell": {"a": 4.966, "c": 10.455}, "sites": [["Zr", "2a", 0, 0, 0], ["Zr", "4d", 0, 0.5, 0.25], ["Si", "2b", 0, 0, 0.5], ["O", "8i", 0.1893, 0.1893, 0.1613], ["O", "8i", 0.201, 0.201, 0.4161]], "relaxed_in": "r²SCAN", "starting_structure": "a calculated one from the Open Quantum Materials Database"}, "values": {"highest_mode_slope_cm-1_per_GPa": 3.6, "highest_mode_gruneisen_parameter": 0.96, "least_gruneisen_parameter_of_modes_from_50_cm-1": 0.15, "modes": [{"frequency_cm-1": 131, "symmetry": "B1", "allowed_in": "Raman", "gruneisen_parameter": 2.8, "slope_cm-1_per_GPa": 1.6, "kinetic_energy_and_motion": "Zr 89%"}, {"frequency_cm-1": 137, "symmetry": "E", "allowed_in": "Raman and infrared", "gruneisen_parameter": 1.7, "slope_cm-1_per_GPa": 1.1, "kinetic_energy_and_motion": "Zr 60%, O 37%"}, {"frequency_cm-1": 205, "symmetry": "A2", "allowed_in": "neither Raman nor infrared", "gruneisen_parameter": 1.71, "slope_cm-1_per_GPa": 1.5, "kinetic_energy_and_motion": "O 100%; turns SiO₄ groups"}, {"frequency_cm-1": 242, "symmetry": "E", "allowed_in": "Raman and infrared", "gruneisen_parameter": 0.61, "slope_cm-1_per_GPa": 0.7, "kinetic_energy_and_motion": "Zr 58%, O 42%"}, {"frequency_cm-1": 244, "symmetry": "B2", "allowed_in": "Raman and infrared", "gruneisen_parameter": 2.2, "slope_cm-1_per_GPa": 2.4, "kinetic_energy_and_motion": "O 47%, Zr 36%, Si 17%"}, {"frequency_cm-1": 269, "symmetry": "E", "allowed_in": "Raman and infrared", "gruneisen_parameter": 2.21, "slope_cm-1_per_GPa": 2.6, "kinetic_energy_and_motion": "Zr 67%, O 28%"}, {"frequency_cm-1": 302, "symmetry": "E", "allowed_in": "Raman and infrared", "gruneisen_parameter": 0.95, "slope_cm-1_per_GPa": 1.3, "kinetic_energy_and_motion": "O 59%, Zr 23%, Si 18%"}, {"frequency_cm-1": 306, "symmetry": "B2", "allowed_in": "Raman and infrared", "gruneisen_parameter": 1.74, "slope_cm-1_per_GPa": 2.3, "kinetic_energy_and_motion": "Zr 77%, O 20%"}, {"frequency_cm-1": 337, "symmetry": "B2", "allowed_in": "Raman and infrared", "gruneisen_parameter": 0.15, "slope_cm-1_per_GPa": 0.2, "kinetic_energy_and_motion": "O 67%, Si 20%"}, {"frequency_cm-1": 353, "symmetry": "A1", "allowed_in": "Raman", "gruneisen_parameter": 0.59, "slope_cm-1_per_GPa": 0.9, "kinetic_energy_and_motion": "O 100%"}, {"frequency_cm-1": 365, "symmetry": "E", "allowed_in": "Raman and infrared", "gruneisen_parameter": 1.41, "slope_cm-1_per_GPa": 2.3, "kinetic_energy_and_motion": "O 89%; turns SiO₄ groups"}, {"frequency_cm-1": 396, "symmetry": "A1", "allowed_in": "Raman", "gruneisen_parameter": 0.93, "slope_cm-1_per_GPa": 1.6, "kinetic_energy_and_motion": "O 100%"}, {"frequency_cm-1": 396, "symmetry": "B1", "allowed_in": "Raman", "gruneisen_parameter": 0.69, "slope_cm-1_per_GPa": 1.2, "kinetic_energy_and_motion": "O 90%; bends SiO₄ groups"}, {"frequency_cm-1": 500, "symmetry": "E", "allowed_in": "Raman and infrared", "gruneisen_parameter": 1.86, "slope_cm-1_per_GPa": 4.1, "kinetic_energy_and_motion": "O 90%; stretches Zr–O"}, {"frequency_cm-1": 512, "symmetry": "E", "allowed_in": "Raman and infrared", "gruneisen_parameter": 0.9, "slope_cm-1_per_GPa": 2.0, "kinetic_energy_and_motion": "O 77%"}, {"frequency_cm-1": 548, "symmetry": "B2", "allowed_in": "Raman and infrared", "gruneisen_parameter": 1.42, "slope_cm-1_per_GPa": 3.4, "kinetic_energy_and_motion": "O 80%, Si 17%; stretches Zr–O"}, {"frequency_cm-1": 575, "symmetry": "B2", "allowed_in": "Raman and infrared", "gruneisen_parameter": 1.05, "slope_cm-1_per_GPa": 2.7, "kinetic_energy_and_motion": "O 92%; stretches Zr–O"}, {"frequency_cm-1": 577, "symmetry": "E", "allowed_in": "Raman and infrared", "gruneisen_parameter": 1.63, "slope_cm-1_per_GPa": 4.1, "kinetic_energy_and_motion": "O 85%; stretches Zr–O"}, {"frequency_cm-1": 590, "symmetry": "B1", "allowed_in": "Raman", "gruneisen_parameter": 1.56, "slope_cm-1_per_GPa": 4.1, "kinetic_energy_and_motion": "O 99%; stretches Zr–O"}, {"frequency_cm-1": 675, "symmetry": "A1", "allowed_in": "Raman", "gruneisen_parameter": 1.46, "slope_cm-1_per_GPa": 4.4, "kinetic_energy_and_motion": "O 100%; stretches Zr–O"}, {"frequency_cm-1": 717, "symmetry": "A2", "allowed_in": "neither Raman nor infrared", "gruneisen_parameter": 1.09, "slope_cm-1_per_GPa": 3.4, "kinetic_energy_and_motion": "O 100%; stretches Zr–O"}, {"frequency_cm-1": 810, "symmetry": "A1", "allowed_in": "Raman", "gruneisen_parameter": 0.83, "slope_cm-1_per_GPa": 3.0, "kinetic_energy_and_motion": "O 100%; stretches Si–O symmetrically"}, {"frequency_cm-1": 816, "symmetry": "B2", "allowed_in": "Raman and infrared", "gruneisen_parameter": 1.06, "slope_cm-1_per_GPa": 3.8, "kinetic_energy_and_motion": "O 65%, Si 34%; stretches Si–O antisymmetrically"}, {"frequency_cm-1": 847, "symmetry": "E", "allowed_in": "Raman and infrared", "gruneisen_parameter": 0.96, "slope_cm-1_per_GPa": 3.6, "kinetic_energy_and_motion": "O 64%, Si 36%; stretches Si–O antisymmetrically"}], "bulk_modulus_GPa": 227, "percent_change_of_axes_for_1_percent_of_volume": {"a": 0.28, "c": 0.44}}, "ground_state": {"method": "r²SCAN", "program": "dft", "energy_above_hull_meV_per_atom": 47, "magnetic_order": "none"}, "notes_on_the_results": {"notes": ["A separate calculation of its harmonic spectrum, by frozen waves, found no imaginary mode at its own wavevectors."]}, "run_times": {"this_property": ["r²SCAN relaxation in a fixed cell, 5 runs (12 atoms, 288 k-points): from 5 s (1 step) to 9 s (4 steps) on 16 vCPUs (AMD EPYC), summing to 34 s.", "r²SCAN DFPT Γ-point phonons with their ground state, 3 runs (12 atoms, 75 k-points): 13 to 19 s each on 16 vCPUs (AMD EPYC), summing to 45 s.", "Together these used 21 vCPU-minutes."]}}